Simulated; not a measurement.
{"formula": "ZnCo2F6", "space_group": "P-31m", "property": "refractive index and optical absorption", "method": {"name": "r²SCAN+U by independent particles, moved to HSE06's gap, without excitons, local fields, phonons or spin–orbit coupling", "program": "dft", "known_error": "We have no test on magnets, and in our tests on 54 other crystals with direct gaps over 1.2 eV, it missed the refractive index measured below the gap by 3% on average."}, "notes": ["In a magnet one shift for all transitions is crude, and those within an ion's own shell, which colour many such crystals, are missing.", "The onsets share the error of HSE06's gap. In our tests on 44 magnetic insulators of 3d metals, HSE06 missed the measured gap, mostly an edge of absorption, by 0.7 eV on average, and was usually too wide.", "The remaining notes are on the crystal's structure and ground state.", "In our tests on five chlorides and bromides, the gap in r²SCAN with a U was up to 1.5 eV too narrow. We have tested no fluoride, whose gap may be several eV too narrow.", "r²SCAN+U can choose the wrong magnetic order, or give one to a crystal that really has none."], "caution": "Some of these results are doubtful; see the notes after them.", "values": {"refractive_index_at_long_wavelengths": 1.55, "electronic_permittivity": 2.42, "refractive_index_at_589_nm": 1.57, "refractive_index_at_589_nm_by_polarisation": {"across c": 1.58, "along c": 1.54}, "birefringence_at_long_wavelengths": 0.036, "birefringence_at_589_nm": 0.038, "abbe_number": 64, "onset_of_direct_absorption_at_1_per_μm_eV": 4.88, "onset_above_band_gap_eV": 0.21, "onset_of_direct_absorption_at_10_per_μm_eV": 7.01, "direct_absorption_at_589_nm_per_μm": 0, "efficiency_of_an_ideal_solar_cell_0.5_μm_thick_by_direct_absorption_percent": 0.0}, "structure": {"cell": {"a": 5.189, "c": 4.392}, "sites": [["Zn", "1a", 0, 0, 0], ["Co", "2d", "1/3", "2/3", 0.5], ["F", "6k", 0.3304, 0, 0.2562]], "relaxed_in": "r²SCAN+U (U = 2.3 eV on Co)", "starting_structure": "a calculated one from the Alexandria database"}, "ground_state": {"method": "r²SCAN+U", "program": "dft", "energy_above_hull_meV_per_atom": 34, "magnetic_order": "antiferromagnetic"}, "notes_on_the_results": {"notes": ["Every transition is moved up by 0.96 eV, which makes the least direct gap 4.67 eV, as in HSE06. That is also its band gap.", "The transition across r²SCAN+U's least direct gap is forbidden or nearly so: its Kane energy 2|p|²/m is under 0.01 eV. The first transition at that point whose mean Kane energy is 1 eV or more lies 2.47 eV higher.", "Some polarisation reaches 1 per μm at 4.87 eV, but from 5.43 to 5.85 eV none does, and only at 5.87 eV do they all. By axis, it is first reached at 4.87 eV across c and 5.86 eV along c. In between, the strongest absorption falls back to 0.07 per μm, at 5.50 eV.", "Up to 12 eV, the mean ε₂, smoothed, has peaks of 0.13 at 5.3 eV, 1.6 at 8.6 eV and 2.4 at 9.9 eV.", "A weaker band lies below the main absorption, and the onset at 1 per μm may be either's."]}, "run_times": {"this_property": ["HSE06 single point with band energies (18 atoms, 48 k-points, bands at 2 k-points, spin-polarised): 45 s on 16 vCPUs (AMD EPYC).", "r²SCAN+U single point with independent-particle optics, 2 runs (18 atoms, 245 k-points, spin-polarised): 30 s (1 k-point for the optics, 50 empty bands) and 6.7 min (68 empty bands) on 16 vCPUs (AMD EPYC).", "Together these used 2.1 vCPU-hours."]}}